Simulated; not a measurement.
{"series": "Loss of I from MH2I as a radical, in the gas", "what_changes": "the central atom, M", "about": "These values are gathered from the members' own records, and the series may have further members that aren't given here. A pair of members is compared in the methods that have both. The methods disagree on it if two put it in opposite orders, each by more than any stated margin, and it's otherwise too close to tell if one is within that margin. Signs are counted likewise. A percentage is null where the mean size is within the margin. Agreement between methods doesn't show that they're right.", "quantities": [{"quantity": "the reaction's enthalpy at 298 K, in kJ/mol", "methods_and_checks": ["Single points, in Gaussian bases, on PBE0-D3(BJ) structures, with shared vibrational and spin–orbit terms. CCSD(T) is in a triple-zeta basis, with MP2's correction to quadruple zeta. A member may never have been made. The check that follows covers only the members that are marked as within it. On 36 measured main-group bond enthalpies (nearly all to H, halogens or alkyls, and none of them to Ga or In), ωB97M-V is off by a mean of 10 kJ/mol (3.1%), and passes the marks that were set beforehand."], "members": [{"member": "BH2I", "ωB97M-V": 355.2, "PBE0-D3(BJ)": 359.5, "r²SCAN-D4": 351.0, "ωB97M(2)": 362.0, "CCSD(T)": 359.8}, {"member": "AlH2I", "ωB97M-V": 348.7, "PBE0-D3(BJ)": 344.0, "r²SCAN-D4": 342.7, "ωB97M(2)": 354.8, "CCSD(T)": 351.8}, {"member": "GaH2I", "ωB97M-V": 306.4, "PBE0-D3(BJ)": 316.5, "r²SCAN-D4": 314.1, "ωB97M(2)": 321.2, "CCSD(T)": 321.1}, {"member": "InH2I", "ωB97M-V": 289.6, "PBE0-D3(BJ)": 296.4, "r²SCAN-D4": 292.6, "ωB97M(2)": 301.4, "CCSD(T)": 298.1}, {"member": "NH2I", "ωB97M-V": 173.7, "PBE0-D3(BJ)": 178.1, "r²SCAN-D4": 168.6, "ωB97M(2)": 183.4, "CCSD(T)": 178.7}, {"member": "PH2I", "note": "It's within the check.", "ωB97M-V": 204.5, "PBE0-D3(BJ)": 212.2, "r²SCAN-D4": 203.4, "ωB97M(2)": 211.5, "CCSD(T)": 205.0}, {"member": "AsH2I", "note": "It's within the check.", "ωB97M-V": 187.9, "PBE0-D3(BJ)": 204.9, "r²SCAN-D4": 197.9, "ωB97M(2)": 201.6, "CCSD(T)": 196.0}, {"member": "SbH2I", "note": "It's within the check.", "ωB97M-V": 194.7, "PBE0-D3(BJ)": 211.2, "r²SCAN-D4": 204.4, "ωB97M(2)": 208.3, "CCSD(T)": 202.8}, {"member": "BiH2I", "ωB97M-V": 182.0, "PBE0-D3(BJ)": 199.8, "r²SCAN-D4": 193.9, "ωB97M(2)": 195.1, "CCSD(T)": 191.3}], "agreement": {"margin": 4.0, "all methods": {"on_each_member's_sign": {"agree": 9, "disagree": 0}, "on_each_pair's_order": {"agree": 34, "disagree": 0, "too_close_to_tell": 2}}, "PBE0-D3(BJ) against ωB97M-V": {"on_each_member's_sign": {"agree": 9, "disagree": 0}, "on_each_pair's_order": {"agree": 35, "disagree": 0, "too_close_to_tell": 1}, "mean_difference": 8.88, "mean_absolute_difference_as_percent_of_the_mean_size": 4.0, "mean_absolute_difference_in_changes_between_members_as_percent_of_their_mean_size": 10.0}, "r²SCAN-D4 against ωB97M-V": {"on_each_member's_sign": {"agree": 9, "disagree": 0}, "on_each_pair's_order": {"agree": 34, "disagree": 0, "too_close_to_tell": 2}, "mean_difference": 2.88, "mean_absolute_difference_as_percent_of_the_mean_size": 2.6, "mean_absolute_difference_in_changes_between_members_as_percent_of_their_mean_size": 9.9}, "ωB97M(2) against ωB97M-V": {"on_each_member's_sign": {"agree": 9, "disagree": 0}, "on_each_pair's_order": {"agree": 35, "disagree": 0, "too_close_to_tell": 1}, "mean_difference": 10.7, "mean_absolute_difference_as_percent_of_the_mean_size": 4.3, "mean_absolute_difference_in_changes_between_members_as_percent_of_their_mean_size": 4.6}, "CCSD(T) against ωB97M-V": {"on_each_member's_sign": {"agree": 9, "disagree": 0}, "on_each_pair's_order": {"agree": 35, "disagree": 0, "too_close_to_tell": 1}, "mean_difference": 6.88, "mean_absolute_difference_as_percent_of_the_mean_size": 2.8, "mean_absolute_difference_in_changes_between_members_as_percent_of_their_mean_size": 5.5}}}, {"quantity": "the length of the bond that breaks, in Å", "methods_and_checks": ["Relaxed in PBE0-D3(BJ), in the DFT code. On 33 measured gas-phase bond lengths, PBE0-D3(BJ) is off by a mean of 0.009 Å (0.5%), and passes the marks that were set beforehand."], "members": [{"member": "BH2I", "PBE0-D3(BJ)": 2.1}, {"member": "AlH2I", "PBE0-D3(BJ)": 2.473}, {"member": "GaH2I", "PBE0-D3(BJ)": 2.487}, {"member": "InH2I", "PBE0-D3(BJ)": 2.674}, {"member": "NH2I", "PBE0-D3(BJ)": 2.058}, {"member": "PH2I", "PBE0-D3(BJ)": 2.447}, {"member": "AsH2I", "PBE0-D3(BJ)": 2.555}, {"member": "SbH2I", "PBE0-D3(BJ)": 2.724}, {"member": "BiH2I", "PBE0-D3(BJ)": 2.806}]}]}